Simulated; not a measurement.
{"formula": "C2H8ONI", "space_group": "P-1", "property": "effective masses", "method": {"name": "r²SCAN+rVV10 without spin–orbit coupling or phonons, as the bare bands' conductivity masses, averaged over each edge's carriers at 300 K", "program": "The DFT code and BoltzTraP2 26.3.1", "known_error": "We have no test on crystals of molecules, whose masses depend strongly on the functional, and whose real carriers often hop as small polarons."}, "notes": ["A carrier's mass is the harmonic mean over directions.", "The distance to the next band is the least at one k-point, among the states within 0.1 eV of the edge.", "Spin–orbit coupling on its heavy atoms can change the masses markedly.", "Values are capped at 50 mₑ. A heavier mass is only rough, and the interpolation's noise can make it far too light.", "Coordinates of k are in the reciprocal axes of the conventional cell.", "The remaining notes are on the crystal's structure and ground state.", "In a crystal of molecules, the gap in r²SCAN+rVV10 was typically 35 to 45% narrower than by G₀W₀ in our tests.", "With spin–orbit coupling a gap in r²SCAN+rVV10 is usually too narrow, so it needn't be nearer the real one than the gap without."], "structure": {"cell": {"a": 4.616, "b": 7.452, "c": 8.106, "alpha": 85.34, "beta": 78.1, "gamma": 77.47}, "sites": [["C", "2i", 0.0635, 0.1897, 0.0856], ["C", "2i", 0.1249, 0.3536, 0.1604], ["H", "2i", 0.0136, 0.766, 0.0328], ["H", "2i", 0.0806, 0.541, 0.8064], ["H", "2i", 0.0696, 0.9991, 0.7489], ["H", "2i", 0.1007, 0.2437, 0.4084], ["H", "2i", 0.2702, 0.0845, 0.0565], ["H", "2i", 0.2918, 0.414, 0.0705], ["H", "2i", 0.2842, 0.4163, 0.3651], ["H", "2i", 0.4578, 0.2108, 0.2907], ["O", "2i", 0.1653, 0.8867, 0.8038], ["N", "2i", 0.2491, 0.3004, 0.3166], ["I", "2i", 0.3599, 0.756, 0.3353]], "relaxed_in": "r²SCAN+rVV10", "starting_structure": "a measured one from the Crystallography Open Database"}, "values": {"electron_mass_mₑ": 0.66, "electron_masses_by_direction_mₑ": {"at 14° from b": 0.53, "at 30° from the normal to the bc plane": 0.57, "at 16° from the normal to the ab plane": 1.1}, "electron_density_of_states_mass_mₑ": 0.68, "effective_density_of_conduction_states_at_300_K_per_cm3": 1.4e+19, "conduction_bottom_at": "Γ", "distance_to_the_next_conduction_band_eV": 0.99, "hole_mass_mₑ": 2.0, "hole_masses_by_direction_mₑ": {"along a": 0.67, "at 15° from the normal to the ac plane": 50, "at 13° from the normal to the ab plane": "over 50"}, "hole_density_of_states_mass_mₑ": 6.5, "effective_density_of_valence_states_at_300_K_per_cm3": 4.1e+20, "valence_top_at": "zone-boundary point k = (0, 0.5, 0.5)", "distance_to_the_next_valence_band_eV": 0.04}, "ground_state": {"method": "r²SCAN+rVV10", "program": "dft", "energy_above_hull_meV_per_atom": 100, "magnetic_order": "none"}, "notes_on_the_results": {"notes": ["Holes, whose edge lies at the zone-boundary point k = (0, 0.5, 0.5): 0.67 mₑ along a, 49.8 at 15° from the normal to the ac plane and 62 at 13° from the normal to the ab plane, with a harmonic mean of 1.97. Their density-of-states mass, with all bands and valleys, is 6.46 mₑ. At the edge's own wavevector, the next band lies 0.11 eV lower. Among the states within 0.1 eV of the edge, that vertical distance falls to about 0.04 eV."]}, "run_times": {"this_property": ["r²SCAN+rVV10 single point with band energies, 6 runs (26 atoms, 40 k-points): from 4 s (bands at 1 k-point) to 14 s (bands at 320 k-points) on 16 vCPUs (AMD EPYC), summing to 66 s.", "BoltzTraP2, band interpolation and Boltzmann transport (26 atoms, 5 bands, 633 irreducible k-points): 11 s on 4 vCPUs (AMD EPYC).", "Together these used 18 vCPU-minutes."]}}